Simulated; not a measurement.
{"property": "binding of a point defect to a dislocation", "host": "Si", "host_structure": "diamond-cubic", "dislocation": "perfect 60° dislocation", "burgers_vector": "1/2⟨110⟩, 3.85 Å long", "line": "⟨110⟩", "glide_plane": "{111}", "form": "glide set, with a 5/7 ring and its core atoms paired along the line (rings as seen along the line)", "defect": "Pb in place of Si", "series": ["Substitutes for Si, and its vacancy, at the perfect 60° dislocation (glide set) in Si, by defect", "Pb in place of Si at the dislocations of Si, by dislocation", "Substitutional Pb at the perfect 60° dislocation (glide set) in diamond-cubic elements, by host"], "definition": "The defect's energy in the perfect crystal less that at its best place found at the core, each over the same cell without it, so that a positive value means attraction. The defect is defined by the atoms added and removed, and may take any shape. The main value has the Fermi level at the middle of each method's own gap, and on each side the charge that HSE06 makes stable there, among those found. The cores' own bands keep their filling.", "cell": "A periodic cell of 576 atoms, 15.4 Å long along the line, has two straight dislocations of opposite sign. Each lies 18 Å from the nearest other, and the cell was strained to cancel its mean stress, except along the line. They were begun undissociated, and the cell is too small for widely split partials. One dislocation takes the defect.", "method": "Plane-wave PAW DFT in our DFT code, at 0 K, with no vibrations or spin–orbit coupling. Every run has a cutoff of 330 eV (the middle of its fade, and below the program's default for many elements) and Gaussian smearing of 0.01 eV. r²SCAN relaxed the structures, at its own lattice. The values in HSE06 and a dielectric-dependent r²SCAN hybrid (8.5% exact exchange, which is 1/ε∞ in r²SCAN) are single points on those. Each supercell's energy follows our DFT code's search for lower electronic states, magnetic ones included. The reference is a perfect supercell of 576 atoms with the same length along the line. Forces are under 0.02 eV/Å, at the k-point (¼, ¼, ¼). Charged cells have Kumagai and Oba's correction, with r²SCAN's static permittivity (a mean of 11.7), and the two cells are aligned by the potential at the atoms farthest from the cores. A charge counts only where our own test finds its carriers bound to the defect, and not spread through the cell or along a core. A carrier that only a hybrid's own relaxation would trap is missed.", "search": "At the core the learned potential PET-MAD made 79 relaxations, from unlike sites and from random leaps. At each charge of the main search another learned potential relaxed 59 starts. DFT relaxed 12 structures: the lowest of those and some sites picked for their strain or bonding, and at other charges its own lowest and some with a bond opened. The perfect crystal was searched likewise, with 3 in DFT.", "known_errors": "This kind of calculation missed its small check against measurements. In Si, r²SCAN binds neutral O 44% and neutral B 90% more strongly than measured, and neutral Au 53% more weakly, though measurements average over sites. A weaker check of sites, mostly against images of nitride alloys, passed with 9 of 10: in eight cases in GaN, AlN and diamond (four from one experiment) r²SCAN puts the solute on the observed side of the core, as its size alone would, and in GaN it picks the dislocation that gathers more Al, but not the one that gathers more Mg. Binding energies in other hosts, and the charge levels, are unchecked. In 15 repeats, a cell with 1.8 times the atoms changed r²SCAN's binding by 0.025 eV (3%) on average, and by up to 0.08 eV (20%) for a charged dopant in GaAs. In 5, a longer line changed it by 0.016 eV (1%) on average. In 29 random cases, two searches from different seeds, one twice as wide and neither with exchanges of atoms, gave main values within 0.05 eV in 25. For a vacancy and an interstitial in SiC they differed by 0.6 and 0.7 eV (19 and 66%). In 6 cases the energy at some charge differed by over 0.1 eV, so the other charges and the levels are less sure. On 67 bindings in 14 semiconductors, r²SCAN in VASP differed by 0.024 eV (2%) on average, and at most by 0.18 eV (43%), for Cu in InP. That leaves out five in which VASP ended in another spin state, and those in which it gave no value. In 58 tests of r²SCAN, PBEsol and RPBE on small cells, these settings gave forces within 0.5% of those at 600 eV with the default cores.", "doubts": ["Some of these results are doubtful; see the notes after them."], "charge": {"at_the_core": 0, "in_the_perfect_crystal": 0}, "binding_energy_eV": {"r²SCAN": 1.02, "HSE06": 1.0, "dielectric-dependent r²SCAN hybrid": 1.02}, "agreement": "All find attraction. They span 0.02 eV, or 2% of their mean size.", "by_charge": {"+2": {"r²SCAN at the core": "leaves holes in a band", "r²SCAN in the perfect crystal": "leaves holes in a band"}, "0": {"r²SCAN at the core": "4 Si at 2.62–2.73 Å, 0.0 μB", "r²SCAN in the perfect crystal": "4 Si at 2.58 Å, 0.0 μB", "binding_eV": {"r²SCAN": 1.02, "HSE06": 1.0}}, "−2": {"r²SCAN at the core": "leaves electrons in a band", "r²SCAN in the perfect crystal": "leaves electrons in a band"}}, "charge_levels": {"about": "Transitions between the charges that count, in eV above the perfect crystal's valence edge, so with no shallow, hydrogen-like ones. HSE06 has only the charges that r²SCAN makes stable in or near its gap, at the core or in the crystal. The core's are given only within the window in which the clean core stays neutral, as judged by the clean array's bands and by opening a bond to trap two carriers.", "r²SCAN": {"crystal's_gap": 0.77, "in_the_perfect_crystal": "none found", "window": [0.21, 0.34], "at_the_core": "none found", "binding_eV_with_the_Fermi_level_at_the_window's_ends": [1.02, 1.02]}, "HSE06": {"crystal's_gap": 1.15, "in_the_perfect_crystal": "none found", "window": [0.23, 0.73], "at_the_core": "none found", "binding_eV_with_the_Fermi_level_at_the_window's_ends": [1.0, 1.0]}}, "by_place": {"about": "r²SCAN's binding at each unlike place that it relaxed, with the charge 0 there and in the perfect crystal.", "columns": ["x from the core's middle (Å)", "y", "the clean site's volume (% over the crystal's)", "nearest atoms", "binding (eV)"], "rows": [[-0.5, -3.6, 13.2, "4 Si at 2.62–2.73 Å", 1.02], [-0.5, -3.6, 15.1, "4 Si at 2.62–2.72 Å", 0.99], [1.8, -3.0, 10.2, "4 Si at 2.62–2.72 Å", 0.71], [-0.5, 0.3, 2.6, "4 Si at 2.53–2.74 Å", 0.12], [-9.8, 8.7, 0.2, "4 Si at 2.58–2.59 Å", 0.02, "between the dislocations"], [-2.1, 3.6, -9.1, "4 Si at 2.51–2.58 Å", -0.65]]}, "structures_in_r²SCAN": {"about": "Of the main states. Atoms are given in Å from the guest, with z along the line, and at the core y normal to {111}. The crystal's nearest neighbours are 2.36 Å apart. A Löwdin charge depends on its basis, and suits only a comparison of the two places.", "clean_core": {"period_ang": 7.7, "in_7.70_ang_of_line": {"rings_of_3_4_5_or_7_atoms": {"5": 5, "7": 6}, "atoms_without_their_four_usual_neighbours": {}}, "shortest_and_longest_bonds_ang": {"Si–Si": [2.28, 2.54]}, "least_and_greatest_bond_angle_deg": [91, 138]}, "at_the_core": {"ang_from_the_core's_middle": 3.7, "side": "away from the extra half-plane (stretched)", "clean_site's_Voronoi_volume_percent_over_the_crystal's": 13.2, "clean_site's_neighbours": {"Si": 4}, "electron's_potential_energy_at_the_clean_site_over_the_far_atoms'_eV": -0.55, "nearest_atoms": "4 Si at 2.62–2.73 Å", "ang_off_its_site": 0.09, "host_atoms_that_moved_over_0.3_bonds": 0, "Lowdin_charge_e": 0.08, "moment_added_to_the_cell_muB": 0.0, "atoms": ["Pb 0.00 0.00 0.00", "Si -1.48 0.70 2.04", "Si -1.49 0.67 -2.13", "Si -0.05 -2.70 0.08", "Si 2.64 0.68 0.25", "Si -0.09 -0.06 -3.88", "Si -0.09 -0.06 3.90", "Si 3.55 -0.24 -1.71", "Si -2.00 3.00 1.67", "Si 1.09 -3.42 -1.85", "Si -3.66 -0.25 1.85", "Si 1.09 -3.42 2.05", "Si -2.33 -3.45 0.01", "Si -1.95 2.98 -2.17", "Si 3.55 -0.26 2.21", "Si -3.67 -0.27 -2.05"]}, "in_the_perfect_crystal": {"nearest_atoms": "4 Si at 2.58 Å", "ang_off_its_site": 0.0, "host_atoms_that_moved_over_0.3_bonds": 0, "Lowdin_charge_e": 0.08, "moment_added_to_the_cell_muB": 0.0, "relaxation_volume_from_the_cell's_pressure_ang3": 14.3, "atoms": ["Pb 0.00 0.00 0.00", "Si 1.22 -0.86 2.10", "Si 1.22 -0.86 -2.10", "Si -2.43 -0.86 0.00", "Si 0.00 2.58 0.00", "Si 0.00 0.00 3.89", "Si 0.00 0.00 -3.90", "Si -3.38 0.00 1.95", "Si -2.26 -3.19 0.00", "Si -3.38 0.00 -1.95", "Si -1.13 3.19 1.95", "Si 2.26 3.19 0.00", "Si -1.13 3.19 -1.95", "Si 1.13 -3.19 1.95", "Si 3.39 0.00 1.95", "Si 1.13 -3.19 -1.96", "Si 3.39 0.00 -1.95"]}}, "notes_on_the_results": {"doubts": ["In r²SCAN the clean cell would itself take up charge at that Fermi level, so the neutral line isn't the true reference there."]}, "run_times": ["r²SCAN relaxation of the host alone in the dipole's cell, with a search for lower electronic states, in our DFT code (576 atoms): 521 s on 32 vCPUs (Intel Xeon).", "a search of a defect's sites and shapes, with the learned potential PET-MAD, 2 runs (576 atoms): 151 to 171 s each on 16 vCPUs (AMD EPYC, Intel Xeon).", "r²SCAN relaxation of the defect in the dipole's cell, with a search for lower electronic states, in our DFT code, 12 runs (576 atoms): 27 to 33 s each on one H100.", "relaxations with a learned potential, and not DFT, 6 runs (576 atoms): 3 to 9 s each on one shared H100.", "HSE06 single point of the defect in the dipole's cell, with a search for lower electronic states, in our DFT code (576 atoms): 48 s on one H100.", "HSE06 single point of the host alone in the dipole's cell, with a search for lower electronic states, in our DFT code (576 atoms): 46 s on one H200.", "r²SCAN relaxation of carriers that the clean core traps, in the dipole's cell, with a search for lower electronic states, in our DFT code, 2 runs (576 atoms): 480 to 506 s each on 32 vCPUs (AMD EPYC).", "dielectric-dependent r²SCAN hybrid single point of the defect in the dipole's cell, with a search for lower electronic states, in our DFT code (576 atoms): 63 s on one H100.", "dielectric-dependent r²SCAN hybrid single point of the host alone in the dipole's cell, with a search for lower electronic states, in our DFT code (576 atoms): 60 s on one H200.", "r²SCAN relaxation of the host alone in the perfect supercell, with a search for lower electronic states, in our DFT code (576 atoms): 321 s on 32 vCPUs (AMD EPYC).", "r²SCAN relaxation of the defect in the perfect supercell, with a search for lower electronic states, in our DFT code, 3 runs (576 atoms): 392 to 534 s each on 32 vCPUs (AMD EPYC).", "HSE06 single point of the defect in the perfect supercell, with a search for lower electronic states, in our DFT code (576 atoms): 47 s on one H200.", "HSE06 single point of the host alone in the perfect supercell, with a search for lower electronic states, in our DFT code (576 atoms): 47 s on one H100.", "dielectric-dependent r²SCAN hybrid single point of the defect in the perfect supercell, with a search for lower electronic states, in our DFT code (576 atoms): 61 s on one H200.", "dielectric-dependent r²SCAN hybrid single point of the host alone in the perfect supercell, with a search for lower electronic states, in our DFT code (576 atoms): 56 s on one H200."]}